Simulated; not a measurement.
{"formula": "C22H18O8", "space_group": "P-1", "property": "effective masses", "method": {"name": "r²SCAN+rVV10 without spin–orbit coupling or phonons, as the bare bands' conductivity masses, averaged over each edge's carriers at 300 K", "program": "The DFT code and BoltzTraP2 26.3.1"}, "notes": ["A carrier's mass is the harmonic mean over directions.", "The distance to the next band is the least at one k-point, among the states within 0.1 eV of the edge.", "Values are capped at 50 mₑ. A heavier mass is only rough, and the interpolation's noise can make it far too light.", "Coordinates of k are in the reciprocal axes of the conventional cell.", "The remaining notes are on the crystal's structure and ground state.", "In a crystal of molecules, the gap in r²SCAN+rVV10 was typically 35 to 45% narrower than by G₀W₀ in our tests."], "values": {"electron_mass_mₑ": 4.4, "electron_masses_by_direction_mₑ": {"at 4° from a": 2.0, "at 8° from [111]": 6.6, "at 12° from [01−1]": 31}, "electron_density_of_states_mass_mₑ": 5.4, "effective_density_of_conduction_states_at_300_K_per_cm3": 3.1e+20, "conduction_bottom_at": "zone-boundary point k = (0.5, 0, 0)", "distance_to_the_next_conduction_band_eV": 0.45, "hole_mass_mₑ": 3.9, "hole_masses_by_direction_mₑ": {"at 14° from a": 2.3, "at 7° from b": 3.1, "normal to the ab plane": "over 50"}, "hole_density_of_states_mass_mₑ": 4.4, "effective_density_of_valence_states_at_300_K_per_cm3": 2.3e+20, "valence_top_at": "zone-boundary point k = (0.5, 0, 0)", "distance_to_the_next_valence_band_eV": 0.02}, "structure": {"cell": {"a": 5.526, "b": 7.95, "c": 10.708, "alpha": 102.25, "beta": 104.45, "gamma": 96.95}, "sites": [["C", "2i", 0.0092, 0.147, 0.4499], ["C", "2i", 0.0589, 0.3305, 0.0923], ["C", "2i", 0.1051, 0.2106, 0.8752], ["C", "2i", 0.1103, 0.8612, 0.4508], ["C", "2i", 0.1185, 0.0092, 0.3995], ["C", "2i", 0.1322, 0.8991, 0.1594], ["C", "2i", 0.1788, 0.7766, 0.9423], ["C", "2i", 0.201, 0.3233, 1.0015], ["C", "2i", 0.2335, 0.7114, 0.4075], ["C", "2i", 0.2359, 0.0271, 0.2899], ["C", "2i", 0.2726, 0.8922, 0.067], ["H", "2i", 0.0155, 0.2622, 0.411], ["H", "2i", 0.1318, 0.4195, 0.1904], ["H", "2i", 0.2174, 0.2049, 0.805], ["H", "2i", 0.1864, 0.4908, 0.64], ["H", "2i", 0.2897, 0.7677, 0.8715], ["H", "2i", 0.3871, 0.4051, 0.0304], ["H", "2i", 0.449, 0.6158, 0.6781], ["H", "2i", 0.4563, 0.9773, 0.0962], ["H", "2i", 0.5112, 0.6424, 0.3433], ["O", "2i", 0.1535, 0.5624, 0.4121], ["O", "2i", 0.3643, 0.5108, 0.6934], ["O", "2i", 0.4057, 0.1524, 0.3095], ["O", "2i", 0.4311, 0.7521, 0.3663]], "relaxed_in": "r²SCAN+rVV10", "starting_structure": "a measured one from the Crystallography Open Database"}, "ground_state": {"method": "r²SCAN+rVV10", "program": "dft", "energy_above_hull_meV_per_atom": 192, "magnetic_order": "none"}, "notes_on_the_results": {"notes": ["Holes, whose edge lies at the zone-boundary point k = (0.5, 0, 0): 2.27 mₑ at 14° from a, 3.13 at 7° from b and 67 normal to the ab plane, with a harmonic mean of 3.87. Their density-of-states mass, with all bands and valleys, is 4.37 mₑ. At the edge's own wavevector, the next band lies 0.16 eV lower. Among the states within 0.1 eV of the edge, that vertical distance falls to about 0.02 eV.", "The remaining notes are on the crystal's structure and ground state.", "Its volume ends 8% smaller than in the measured structure from which it began. The calculation leaves out thermal and zero-point expansion."], "on_the_method": {"known_error": "We have no test on crystals of molecules or on bands as narrow as its electrons' and holes', whose masses depend strongly on the functional, and whose real carriers often hop as small polarons."}}, "run_times": {"this_property": ["r²SCAN+rVV10 single point with band energies, 4 runs (48 atoms, 24 k-points): from 9 s (bands at 71 k-points) to 41 s (bands at 320 k-points) on 16 vCPUs, summing to 1.8 min.", "BoltzTraP2, band interpolation and Boltzmann transport (48 atoms, 6 bands, 320 irreducible k-points): 4 s on 4 vCPUs (AMD EPYC).", "Together these used 30 vCPU-minutes."]}}